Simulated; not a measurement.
{"formula": "Cs2Pb3F8", "space_group": "C2/m", "property": "refractive index and optical absorption", "method": {"name": "r²SCAN by independent particles, moved to HSE06's gap, without excitons, local fields, phonons or spin–orbit coupling", "program": "dft", "known_error": "In our tests on 54 crystals with direct gaps over 1.2 eV, it missed the refractive index measured below the gap by 3% on average, while Abbe numbers were about a quarter too high, and absorption near the edge was often only half the measured."}, "notes": ["If p, d or f levels of Pb form a band edge, spin–orbit coupling mixes them, which can brighten a weak or forbidden transition, though not one that parity forbids, and can shrink the spread between polarisations.", "The onsets share the error of HSE06's gap. In our tests on ten halides of Tl or Pb, HSE06 without spin–orbit coupling missed the measured gap by 0.3 eV on average, either way.", "In our tests on five halides of Tl or Pb, HSE06's gap with the coupling was 0.4 to 1.0 eV narrower than the measured one.", "Coordinates of k are in the reciprocal axes of the conventional cell.", "The remaining notes are on the crystal's structure and ground state.", "Without spin–orbit coupling, the gap in r²SCAN of a halide of Tl or Pb is typically about 10% too narrow.", "With spin–orbit coupling a gap in r²SCAN is usually too narrow, so it needn't be nearer the real one than the gap without."], "caution": "Some of these results are doubtful; see the notes after them.", "values": {"refractive_index_at_long_wavelengths": 1.59, "electronic_permittivity": 2.54, "refractive_index_at_589_nm": 1.62, "refractive_index_at_589_nm_by_polarisation": {"nearly perpendicular to the bc plane": 1.6, "at 6° from c": 1.63, "along b": 1.63}, "birefringence_at_long_wavelengths": 0.03, "birefringence_at_589_nm": 0.032, "abbe_number": 36, "onset_of_direct_absorption_at_1_per_μm_eV": 5.31, "onset_above_band_gap_eV": 0.84, "onset_of_direct_absorption_at_10_per_μm_eV": 5.89, "direct_absorption_at_589_nm_per_μm": 0, "efficiency_of_an_ideal_solar_cell_0.5_μm_thick_by_direct_absorption_percent": 0.0}, "structure": {"cell": {"a": 13.886, "b": 7.781, "c": 6.537, "beta": 111.18}, "sites": [["Cs", "4i", 0.2817, 0, 0.8393], ["Pb", "2a", 0, 0, 0], ["Pb", "4h", 0, 0.2589, 0.5], ["F", "4i", 0.0932, 0, 0.4055], ["F", "4i", 0.4008, 0, 0.5409], ["F", "8j", 0.1017, 0.2129, 0.8878]], "relaxed_in": "r²SCAN", "starting_structure": "a calculated one from the Alexandria database"}, "ground_state": {"method": "r²SCAN", "program": "dft", "energy_above_hull_meV_per_atom": 76, "magnetic_order": "none"}, "notes_on_the_results": {"notes": ["Every transition is moved up by 0.83 eV, which makes the least direct gap 4.60 eV, as in HSE06. The band gap in HSE06 is 4.47 eV, and without phonons nothing is absorbed between the two.", "The transition across r²SCAN's least direct gap, at a point near k = (1, 0.07, 0), is weak: its Kane energy 2|p|²/m is 0.02 eV, as a mean over polarisations. The first transition at that point whose mean Kane energy is 1 eV or more lies 1.62 eV higher.", "Direct absorption that is under 1 per μm, but can still matter in a thick piece, begins at the least direct gap of 4.60 eV.", "Some polarisation reaches 1 per μm at 5.02 eV, and at 5.69 eV all of them do, a spread of 0.66 eV. The first polarisation lies along c and the last along b, 90° apart.", "Up to 12 eV, the mean ε₂, smoothed by 0.1 eV, has peaks of 2.6 at 6.4 eV, 2.4 at 7.3 eV, 2.7 at 8.3 eV and 1.6 at 11.4 eV.", "Spin–orbit coupling, which is left out, narrows the least direct gap by 0.25 eV, and may move the onsets by as much."]}, "run_times": {"this_property": ["HSE06 single point with band energies (13 atoms, 24 k-points, bands at 5 k-points): 25 s on 16 vCPUs (Intel Xeon).", "r²SCAN single point with independent-particle optics (13 atoms, 60 k-points, 118 bands, k·p interpolation between the k-points): 99 s on 4 vCPUs (Intel Xeon).", "r²SCAN single point with independent-particle optics (13 atoms, 60 k-points, 1 k-point for the optics, 31 empty bands): 27 s on 4 vCPUs (Intel Xeon).", "Together these used 15 vCPU-minutes."]}}